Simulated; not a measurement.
{"material": "amorphous Al₆₉B₂₃Si₈ oxide", "family": "silicate glasses and oxynitrides", "design": {"base": "Al", "second": "B", "second_percent": 23, "third": "Si", "third_percent": 8, "fourth": null, "fourth_percent": 0, "nitrogen": 0}, "nominal_atomic_percent": {"Al": 27.17, "B": 9.06, "O": 60.63, "Si": 3.15}, "method": "One cell of this glass, which learned potentials quenched from the melt and DFT then relaxed. One cell's values scatter about the glass's. Springs kept the hot anions from pairing. So fast a quench leaves more disorder than a real glass has, and the composition may really crystallise or unmix. VASP then calculated the cells in r²SCAN+rVV10 at one k-point, without spin. A cell counts as relaxed if no force is over 0.15 eV/Å. A learned potential proposes how the ions follow a strain or a field, and directions in which it slides are pinned. That can leave one cell's modulus a fifth too high. The moduli are Voigt's averages, an upper bound. Neighbours are counted within 1.32 times the cation's usual distance to its three nearest anions, and their means are over the cations. The mean bond length averages each kind of bond's median. The formation energy is from the elements' crystals and molecules, whose runs had their own cutoff and k-meshes, with no correction. The electrons' responses are plain r²SCAN's. The spectrum is of independent electrons on a finer mesh, with the empty bands raised by HSE06's shift. Tauc's line is fitted where α is 30,000 to 200,000 per cm, and no gap is given where it ends well below the cells' lowest transitions. The index is at 633 nm, from ε∞ in a finite field, with that spectrum's dispersion.", "check_against_measurements": {"summary": "Against measurements on dense films and bulk glasses of oxides and oxynitrides, this method's mean error, and its root-mean-square error in a change, were: density 1% low and 5% (45 cases); Young's modulus 18% low and 21% (29 cases); index 1% high and 3% (34 cases); dielectric constant κ 3% low and 37% (76 cases); Tauc gap 13% low and 23% (31 cases, and 1 with no value). Over amorphous materials of all sorts, they were 1% high and 2% for 50 bond lengths, and 1% high and 13% for 53 coordination numbers. No formation energy or thermal conductivity was compared.", "properties": {"density": {"bar": "met", "least_change_taken_as_resolved": "12%"}, "Young's modulus": {"bar": "missed, with an error in a change of 21% (23% among films), against a bar of 11% and 64% for predicting no change", "least_change_taken_as_resolved": "26%"}, "refractive index": {"bar": "missed, with an error in a change of 4.1% among films, against a bar of 3.5% and 19% for predicting no change", "least_change_taken_as_resolved": "7%"}, "dielectric constant κ": {"bar": "missed, with an error in a change of 37% (45% among films), against a bar of 15% and 90% for predicting no change", "least_change_taken_as_resolved": "57%"}, "Tauc gap": {"bar": "missed, with an error in a change of 23%, against a bar of 9% and 39% for predicting no change", "least_change_taken_as_resolved": "26%"}, "mean bond length": {"bar": "missed, with an error in a change of 2.7% among films, against a bar of 2% and 22% for predicting no change", "least_change_taken_as_resolved": "4%"}, "mean coordination number": {"bar": "missed, with an error in a change of 13% (15% among films), against a bar of 10% and 69% for predicting no change", "least_change_taken_as_resolved": "17%"}}}, "atoms_in_the_cell": {"Al": 27, "B": 9, "O": 60, "Si": 3}, "density_g_per_cm3": 3.1, "youngs_modulus_gpa": 153.517, "mean_coordination": 4.41, "mean_bond_length_angstrom": 1.74, "formation_energy_ev_per_atom": -3.054, "static_dielectric_constant": 7.838, "refractive_index": 1.661, "tauc_gap_ev": 6.381, "bulk_modulus_gpa": 113.634, "shear_modulus_gpa": 60.21, "electronic_dielectric_constant": 2.725, "hse06_gap_between_levels_at_gamma_ev": 6.265, "failures": [], "structure_from_the_learned_potential": {"cubic_cell_side_angstrom": 10.012, "positions_angstrom": {"Al": [[4.596, 2.61, 0.031], [8.075, 4.756, 2.991], [1.016, 1.638, 3.655], [7.962, 9.38, 1.917], [8.056, 0.163, 4.545], [4.166, 4.027, 3.197], [4.042, 3.712, 7.044], [6.826, 1.02, 9.603], [8.916, 7.464, 4.623], [3.976, 9.185, 4.188], [5.679, 1.347, 2.62], [9.349, 3.625, 8.265], [5.83, 2.176, 5.383], [2.957, 0.083, 1.549], [1.938, 2.899, 1.295], [8.93, 2.593, 5.174], [1.038, 5.839, 1.303], [0.886, 8.601, 2.966], [1.218, 4.589, 3.71], [7.587, 5.286, 6.081], [6.182, 6.894, 2.955], [6.836, 7.943, 0.056], [0.09, 6.394, 7.366], [2.348, 5.057, 8.946], [2.9, 1.584, 8.342], [1.416, 9.156, 7.809], [5.642, 4.973, 0.492]], "B": [[1.64, 7.967, 0.302], [9.4, 8.158, 9.384], [2.848, 5.13, 5.741], [4.719, 6.746, 9.125], [1.745, 7.93, 5.593], [3.301, 6.652, 2.93], [3.268, 1.38, 5.529], [6.727, 3.303, 8.075], [0.346, 1.412, 7.406]], "O": [[7.886, 4.078, 4.8], [5.498, 8.147, 4.363], [3.022, 9.823, 7.882], [5.782, 1.589, 0.902], [6.259, 9.362, 9.221], [3.06, 7.969, 3.057], [7.684, 6.447, 3.828], [3.411, 3.332, 8.748], [8.507, 8.409, 0.381], [9.034, 7.272, 8.465], [1.137, 1.725, 8.485], [5.379, 2.751, 3.717], [0.82, 7.642, 1.504], [6.515, 8.2, 1.761], [0.434, 3.223, 4.447], [2.467, 3.279, 2.976], [1.624, 4.354, 0.454], [8.277, 0.885, 0.795], [1.66, 6.644, 9.71], [0.63, 8.798, 9.378], [7.309, 2.054, 8.315], [7.046, 0.363, 3.112], [9.879, 5.208, 2.594], [9.606, 2.463, 6.9], [4.517, 3.849, 1.388], [4.728, 1.108, 8.656], [0.297, 0.153, 6.937], [9.521, 1.034, 4.354], [4.536, 6.015, 3.076], [7.769, 4.315, 7.626], [3.099, 5.229, 7.119], [9.091, 6.247, 5.959], [6.073, 6.524, 9.492], [9.048, 8.735, 3.173], [0.739, 7.912, 4.618], [6.725, 5.441, 1.852], [7.409, 1.525, 5.469], [1.316, 7.614, 6.911], [1.738, 5.539, 5.144], [6.35, 6.525, 6.318], [5.727, 3.278, 6.817], [5.552, 9.121, 6.809], [9.08, 3.296, 9.929], [4.277, 0.233, 2.722], [2.297, 5.772, 2.612], [4.54, 0.867, 5.298], [8.011, 3.087, 2.34], [2.944, 8.464, 5.475], [0.608, 4.869, 8.053], [4.287, 7.865, 8.571], [3.115, 2.242, 6.602], [1.516, 0.148, 2.574], [2.75, 8.764, 0.476], [2.996, 1.643, 0.588], [5.938, 3.732, 9.242], [0.414, 2.206, 1.861], [2.28, 1.006, 4.754], [3.833, 4.371, 5.114], [7.789, 8.65, 5.472], [4.025, 5.68, 9.576]], "Si": [[4.734, 9.442, 8.204], [8.923, 2.403, 1.224], [6.252, 8.051, 5.837]]}}, "structure_relaxed_by_dft": {"cubic_cell_side_angstrom": 10.005, "positions_angstrom": {"Al": [[4.597, 2.604, 0.026], [8.065, 4.758, 2.994], [1.025, 1.659, 3.651], [7.95, 9.375, 1.917], [8.066, 0.158, 4.539], [4.166, 4.022, 3.196], [4.035, 3.709, 7.038], [6.823, 1.012, 9.593], [8.912, 7.452, 4.618], [3.982, 9.181, 4.185], [5.682, 1.353, 2.618], [9.348, 3.615, 8.261], [5.835, 2.174, 5.379], [2.961, 0.088, 1.544], [1.944, 2.904, 1.294], [8.922, 2.594, 5.16], [1.03, 5.844, 1.3], [0.874, 8.614, 2.966], [1.217, 4.604, 3.714], [7.58, 5.277, 6.087], [6.175, 6.885, 2.953], [6.829, 7.93, 0.055], [0.093, 6.381, 7.361], [2.348, 5.051, 8.943], [2.891, 1.586, 8.348], [1.418, 9.145, 7.795], [5.641, 4.963, 0.494]], "B": [[1.643, 7.969, 0.3], [9.395, 8.158, 9.38], [2.856, 5.144, 5.742], [4.71, 6.736, 9.118], [1.749, 7.91, 5.581], [3.304, 6.648, 2.93], [3.268, 1.371, 5.526], [6.725, 3.295, 8.067], [0.334, 1.403, 7.392]], "O": [[7.875, 4.079, 4.797], [5.497, 8.138, 4.356], [3.017, 9.817, 7.873], [5.786, 1.587, 0.901], [6.242, 9.351, 9.221], [3.073, 7.968, 3.055], [7.676, 6.443, 3.824], [3.401, 3.332, 8.743], [8.496, 8.409, 0.382], [9.039, 7.258, 8.466], [1.127, 1.723, 8.476], [5.379, 2.752, 3.717], [0.822, 7.646, 1.507], [6.505, 8.186, 1.759], [0.437, 3.239, 4.449], [2.464, 3.273, 2.977], [1.621, 4.357, 0.459], [8.274, 0.886, 0.802], [1.651, 6.644, 9.691], [0.63, 8.808, 9.369], [7.306, 2.04, 8.304], [7.034, 0.357, 3.115], [9.866, 5.212, 2.599], [9.591, 2.462, 6.886], [4.513, 3.839, 1.388], [4.719, 1.109, 8.66], [0.288, 0.14, 6.926], [9.521, 1.044, 4.335], [4.538, 5.999, 3.084], [7.771, 4.31, 7.624], [3.107, 5.238, 7.126], [9.084, 6.239, 5.958], [6.072, 6.511, 9.48], [9.035, 8.737, 3.177], [0.736, 7.903, 4.607], [6.722, 5.429, 1.85], [7.41, 1.52, 5.462], [1.317, 7.6, 6.907], [1.749, 5.568, 5.141], [6.344, 6.514, 6.317], [5.723, 3.274, 6.811], [5.549, 9.112, 6.806], [9.062, 3.303, 9.924], [4.276, 0.243, 2.718], [2.293, 5.769, 2.609], [4.546, 0.86, 5.291], [8.005, 3.083, 2.353], [2.943, 8.463, 5.468], [0.618, 4.855, 8.039], [4.273, 7.854, 8.561], [3.118, 2.233, 6.604], [1.519, 0.16, 2.566], [2.761, 8.761, 0.476], [2.992, 1.642, 0.581], [5.932, 3.725, 9.235], [0.418, 2.214, 1.858], [2.277, 1.008, 4.747], [3.832, 4.365, 5.118], [7.788, 8.641, 5.471], [4.016, 5.674, 9.588]], "Si": [[4.725, 9.433, 8.2], [8.917, 2.406, 1.227], [6.249, 8.042, 5.832]]}}, "run_times": ["melt and quench on the learned potential PET-MAD-S 1.6 (with VASP's single points, to correct its pressure), 6 runs (99 to 102 atoms): 2,463 to 5,593 s each on 4 vCPUs (AMD EPYC, Intel Xeon).", "r²SCAN+rVV10 relaxation in VASP, 6 runs (99 to 102 atoms): 237 to 796 s each on 16 vCPUs (AMD EPYC).", "r²SCAN response to a field in VASP, 4 runs (99 atoms): 304 to 1,017 s each on 16 vCPUs (AMD EPYC, Intel Xeon).", "r²SCAN+rVV10 force constants in VASP, 4 runs (99 atoms): 313 to 527 s each on 16 vCPUs (Intel Xeon).", "r²SCAN+rVV10 elastic constants in VASP, 6 runs (99 to 102 atoms): 654 to 936 s each on 16 vCPUs (AMD EPYC, Intel Xeon).", "HSE06 levels in VASP, 4 runs (99 atoms): 71 to 136 s each on 16 vCPUs (AMD EPYC, Intel Xeon).", "r²SCAN optical spectrum in VASP, 4 runs (99 atoms): 184 to 662 s each on 16 vCPUs (AMD EPYC, Intel Xeon)."]}